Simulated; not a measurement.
{"formula": "W2MoSe4S2", "space_group": "P3m1", "property": "band gap", "method": {"name": "HSE06, without phonons or spin–orbit coupling, but for the values that name the coupling", "program": "dft", "known_error": "In our tests on 27 semiconductors to which it gave under 1 eV, HSE06 missed the measured gap by 0.2 eV on average."}, "notes": ["The change that spin–orbit coupling makes to the gap is from HSE06 made self-consistent with it.", "In our tests on 16 gaps under 4 eV, HSE06 with the coupling was 0.2 eV narrower than measured on average, and it can be 1 eV narrower in an ionic crystal."], "values": {"band_gap_eV": 0.72, "gap_type": "indirect, but nearly direct", "valence_top_at": "A", "conduction_bottom_at": "K", "least_direct_gap_eV": 0.74, "least_direct_gap_at": "H", "band_gap_with_spin_orbit_eV": 0.47, "gap_type_with_spin_orbit": "direct, or nearly so", "least_direct_gap_with_spin_orbit_eV": 0.47}, "structure": {"cell": {"a": 3.256, "c": 19.962}, "sites": [["W", "1a", 0, 0, 0], ["W", "1b", "1/3", "2/3", 0.3314], ["Mo", "1a", 0, 0, 0.6506], ["Se", "1a", 0, 0, 0.2471], ["Se", "1a", 0, 0, 0.4156], ["Se", "1b", "1/3", "2/3", 0.0842], ["Se", "1b", "1/3", "2/3", 0.9158], ["S", "1b", "1/3", "2/3", 0.574], ["S", "1b", "1/3", "2/3", 0.7273]], "relaxed_in": "r²SCAN+rVV10", "starting_structure": "a calculated one from the Alexandria database"}, "ground_state": {"method": "r²SCAN+rVV10", "program": "dft", "energy_above_hull_meV_per_atom": 41, "band_gap_eV": 0.44, "band_gap_with_spin_orbit_eV": 0.31, "magnetic_order": "none"}, "run_times": {"this_property": ["HSE06 single point with band energies, 2 runs (9 atoms): 16 s (25 k-points, bands at 3 k-points) and 59 s (144 k-points, bands at 2 k-points) on 16 vCPUs (AMD EPYC).", "HSE06 single point (9 atoms, 144 k-points): 25 s on 16 vCPUs (AMD EPYC).", "HSE06+SOC single point with band energies (9 atoms, 25 k-points, bands at 3 k-points): 2.6 min on 16 vCPUs (AMD EPYC).", "Together these used 69 vCPU-minutes."]}}